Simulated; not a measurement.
{"formula": "SrO", "space_group": "Fm-3m", "property": "infrared spectrum", "method": {"name": "r²SCAN, from the harmonic vibrations at Γ and the Born charges", "program": "dft", "known_error": "In our tests of r²SCAN on 200 measured infrared and Raman lines of 41 crystals, half of the frequencies were within 1.6% and nine in ten within 7%, soft ones worst, but no intensity was compared with a measurement."}, "notes": ["By symmetry, the optical modes are T1u, seen in infrared spectra alone.", "The lines are at their harmonic, transverse frequencies. Stability away from Γ wasn't calculated. Intensities are areas, averaged over directions and for a mole of the formula as it's written. A relative one has the largest as 100. Only the main shares of the kinetic energy are given.", "The remaining notes are on the crystal's structure and ground state.", "The gap in r²SCAN is typically 20 to 30% too narrow, by our tests."], "caution": "The crystal's structure or ground state is in some doubt; see the notes after the results.", "values": {"infrared_active_lines": 1, "strongest_line_cm-1": 214, "its_intensity_km_per_mol": 1259, "total_intensity_km_per_mol": 1259, "highest_polar_longitudinal_frequency_cm-1": 470, "lines": [{"frequency_cm-1": 214, "symmetry": "T1u", "relative_intensity": 100, "raman_active": false, "kinetic_energy": "O 85%, Sr 15%"}]}, "measured": ["The measured highest zone-centre phonon that isn't an LO mode is 224 cm⁻¹ (quoted by Rakesh Roshan et al., arXiv:2110.13857, 2021).", "A measured frequency includes anharmonicity, which a harmonic one leaves out, and a mode that the measurement doesn't see can lie higher.", "Measured: zone-centre LO phonon 472 cm⁻¹.", "Measured: zone-centre LO phonon 487 cm⁻¹ (approximate, from high-frequency cut-off, second-order Raman).", "Measured: zone-centre LO phonon 487 cm⁻¹ (cubic)."], "structure": {"cell": {"a": 5.16}, "sites": [["Sr", "4a", 0, 0, 0], ["O", "4b", 0.5, 0.5, 0.5]], "relaxed_in": "r²SCAN", "starting_structure": "a measured one from the Crystallography Open Database"}, "ground_state": {"method": "r²SCAN", "program": "dft", "energy_above_hull_meV_per_atom": 0, "magnetic_order": "none"}, "notes_on_the_results": {"notes": ["The Born charges, as means over directions and each element's atoms, are 2.41 for Sr and −2.41 for O. A flat surface's strongest phonon polariton, at which the permittivity is −1, lies at 427 cm⁻¹.", "The remaining notes are on the crystal's structure and ground state.", "Learned potentials relaxed some other structures of this formula and put them higher, and DFT didn't calculate them, so one may still be lower."]}, "run_times": {"this_property": ["r²SCAN DFPT Γ-point phonons, permittivity and Born charges with their ground state (2 atoms, 7×7×7 k-mesh, 8×8×8 k-mesh for the field's response in a reduced basis): 12 s on 4 vCPUs (Intel Xeon)."]}}